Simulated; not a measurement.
{"formula": "Ti3Fe4P4", "space_group": "Immm", "property": "orbital make-up of the electronic states", "method": {"name": "r²SCAN, with Löwdin's projections of the states", "program": "our DFT code", "known_error": "In our tests on 61 crystals, our DFT code and VASP agreed within 0.05 eV on a centre and 1 point on a share nine times in ten, but another choice of orbitals often changes a share by 10 to 60% of itself, and typically moves a centre by 0.1 eV, or by 0.3 for an early metal's d and 0.7 for a metal's p."}, "notes": ["Our DFT code projects the states on free atoms' orbitals, made orthogonal by Löwdin's method, and our own script averages over energy, so counts and shares are approximate.", "A shell's centre is the mean energy of the middle 80% of its filled states, over all its element's atoms, and its marks are the means around their 10% and 90% points. Its count includes its share of the bonds, so a formally empty shell has one too.", "Energies are from the Fermi level, and states are counted down to −12 eV, or −17 for Ti 3d and P 3p. A shell may have gaps between its marks, so its centre is a mean and needn't be a level. Weight in a distant band can pull a mark far out, and the centre too.", "Densities of states are of both spins, and are converged to about 5%, except beside narrow peaks and in dips. Those at the Fermi level are averaged over about 0.1 eV, so beside a steep edge they take in its tail.", "The rest of the states lies in shells that aren't named, such as most elements' outer s, or in no orbital, as between the atoms. Most metals' empty p shells aren't projected on, so their neighbours' counts and shares take in part of that weight.", "The remaining notes are on the crystal's structure and ground state.", "r²SCAN puts the magnetic metals Cr, Fe and Co too low in energy beside many of their compounds, so one that has been made can seem unstable, most of all where that element is among its competing phases.", "r²SCAN can give a metal moments that are too large, or that the real one lacks, and can choose the wrong order."], "caution": "The crystal's structure or ground state is in some doubt; see the notes after the results.", "structure": {"cell": {"a": 3.571, "b": 6.338, "c": 11.825}, "sites": [["Ti", "2a", 0, 0, 0], ["Ti", "4j", 0.5, 0, 0.3823], ["Fe", "8l", 0, 0.3028, 0.3245], ["P", "4h", 0, 0.206, 0.5], ["P", "4i", 0, 0, 0.2211]], "relaxed_in": "r²SCAN", "starting_structure": "a calculated one from the Alexandria database"}, "values": {"filled_shells": {"Ti 3d": {"electrons_per_atom": 3.0, "centre_eV": -2.52, "lower_mark_eV": -7.0, "upper_mark_eV": -0.4}, "Fe 3d": {"electrons_per_atom": 7.0, "centre_eV": -2.28, "lower_mark_eV": -5.1, "upper_mark_eV": -0.6}, "P 3p": {"electrons_per_atom": 3.7, "centre_eV": -5.27, "lower_mark_eV": -7.2, "upper_mark_eV": -2.6}}, "states_at_the_fermi_level_per_eV_per_atom": 0.57, "mean_states_per_eV_per_atom_in_ranges_from_the_fermi_level": {"−1.5 to 0 eV": 0.84, "−0.3 to 0 eV": 0.66, "0 to 0.3 eV": 0.52, "0 to 1.5 eV": 0.73}, "shares_at_the_fermi_level_percent": {"Fe 3d": 54, "Ti 3d": 35, "P 3p": 5, "the rest": 6}, "states_at_the_fermi_level_per_eV_per_atom_of_its_element": {"Ti 3d": 0.73, "Fe 3d": 0.85, "P 3p": 0.084}}, "ground_state": {"method": "r²SCAN", "program": "our DFT code", "energy_above_hull_meV_per_atom": 80, "magnetic_order": "antiferromagnetic"}, "notes_on_the_results": {"notes": ["Within 1.5 eV of the Fermi level the density of states, per eV and atom and averaged over about 0.1 eV, is highest (1.11) at −0.95 eV. Within 1.5 eV of the Fermi level it is lowest (0.48) at +0.15 eV.", "The remaining notes are on the crystal's structure and ground state.", "In its magnetic order, a distortion strains the crystal by up to 0.3% and shifts atoms by up to 0.01 Å, which is averaged out in the structure that is given."]}, "run_times": {"this_property": ["Our DFT code, r²SCAN single point with density of states (22 atoms, 245 k-points, 1,440-point k-mesh for the density of states, spin-polarised): 3.4 min on 16 vCPUs (AMD EPYC)."]}}